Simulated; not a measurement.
{"property": "binding of a point defect to a dislocation", "host": "AlAs", "host_structure": "zinc-blende", "dislocation": "30° Shockley partial", "burgers_vector": "1/6⟨112⟩, 2.32 Å long", "line": "⟨110⟩", "glide_plane": "{111}", "core": "Al core", "form": "glide set, with its core atoms paired along the line", "defect": "Be in place of Al", "series": ["Substitutes for Al, and its vacancy, at the 30° Shockley partial (Al core) in AlAs, by defect", "Be in place of Al at the dislocations of AlAs, by dislocation"], "definition": "The defect's energy in the perfect crystal less that at its best place found at the core, each over the same cell without it, so that a positive value means attraction. The defect is defined by the atoms added and removed, and may take any shape. The main value has the Fermi level at the middle of each method's own gap, and on each side the charge that HSE06 makes stable there, among those found. The cores' own bands keep their filling.", "cell": "A periodic cell of 576 atoms, 16.1 Å long along the line, has two straight dislocations of opposite sign, joined by a ribbon of intrinsic stacking fault. Each lies 19 Å from the nearest other, and the cell was strained to cancel its mean stress, except along the line. The two cores are chemically unlike, and can carry opposite charges, which shifts each one's electrostatic potential. One dislocation takes the defect.", "method": "Plane-wave PAW DFT in our DFT code, at 0 K, with no vibrations or spin–orbit coupling. Every run has a cutoff of 330 eV (the middle of its fade, and below the program's default for many elements), with our DFT code's larger frozen core for As, and Gaussian smearing of 0.01 eV. r²SCAN relaxed the structures, at its own lattice. The values in HSE06 and a dielectric-dependent r²SCAN hybrid (12.1% exact exchange, which is 1/ε∞ in r²SCAN) are single points on those. Each supercell's energy follows our DFT code's search for lower electronic states, magnetic ones included. The reference is a perfect supercell of 576 atoms with the same length along the line. Forces are under 0.02 eV/Å, at the k-point (¼, ¼, ¼). Charged cells have Kumagai and Oba's correction, with r²SCAN's static permittivity (a mean of 10.3), and the two cells are aligned by the potential at the atoms farthest from the cores. A charge counts only where our own test finds its carriers bound to the defect, and not spread through the cell or along a core. A carrier that only a hybrid's own relaxation would trap is missed.", "search": "At the core the learned potential PET-MAD made 62 relaxations, from unlike sites and from random leaps. At each charge of the main search another learned potential relaxed 42 starts. DFT relaxed 26 structures: the lowest of those and some sites picked for their strain or bonding, and at other charges its own lowest and some with a bond opened. The perfect crystal was searched likewise, with 4 in DFT.", "known_errors": "This kind of calculation missed its small check against measurements. In Si, r²SCAN binds neutral O 44% and neutral B 90% more strongly than measured, and neutral Au 53% more weakly, though measurements average over sites. A weaker check of sites, mostly against images of nitride alloys, passed with 9 of 10: in eight cases in GaN, AlN and diamond (four from one experiment) r²SCAN puts the solute on the observed side of the core, as its size alone would, and in GaN it picks the dislocation that gathers more Al, but not the one that gathers more Mg. Binding energies in other hosts, and the charge levels, are unchecked. In 15 repeats, a cell with 1.8 times the atoms changed r²SCAN's binding by 0.025 eV (3%) on average, and by up to 0.08 eV (20%) for a charged dopant in GaAs. In 5, a longer line changed it by 0.016 eV (1%) on average. In 29 random cases, two searches from different seeds, one twice as wide and neither with exchanges of atoms, gave main values within 0.05 eV in 25. For a vacancy and an interstitial in SiC they differed by 0.6 and 0.7 eV (19 and 66%). In 6 cases the energy at some charge differed by over 0.1 eV, so the other charges and the levels are less sure. On 67 bindings in 14 semiconductors, r²SCAN in VASP differed by 0.024 eV (2%) on average, and at most by 0.18 eV (43%), for Cu in InP. That leaves out five in which VASP ended in another spin state, and those in which it gave no value. In 58 tests of r²SCAN, PBEsol and RPBE on small cells, these settings gave forces within 0.5% of those at 600 eV with the default cores.", "doubts": ["A charged defect's binding here includes the electrostatic potential of a charged line, which depends on the distance to the other core, and in a real crystal on its screening."], "charge": {"at_the_core": 1, "in_the_perfect_crystal": -1}, "binding_energy_eV": {"r²SCAN": 0.68, "HSE06": 0.76, "dielectric-dependent r²SCAN hybrid": 0.8}, "agreement": "All find attraction. They span 0.12 eV, or 16% of their mean size.", "by_charge": {"+3": {"r²SCAN at the core": "3 As at 2.19–2.21 Å, 0.0 μB, but not stable while the clean core is neutral, so the core itself may hold these carriers", "r²SCAN in the perfect crystal": "not calculated"}, "+2": {"r²SCAN at the core": "3 As at 2.19–2.21 Å, 1.0 μB, but not stable while the clean core is neutral, so the core itself may hold these carriers", "r²SCAN in the perfect crystal": "not calculated"}, "+1": {"r²SCAN at the core": "3 As at 2.19–2.21 Å, 0.0 μB", "r²SCAN in the perfect crystal": "leaves holes in a band"}, "0": {"r²SCAN at the core": "3 As at 2.22–2.26 Å, 1.0 μB", "r²SCAN in the perfect crystal": "leaves holes in a band"}, "−1": {"r²SCAN at the core": "4 As at 2.24–2.30 Å, 0.0 μB", "r²SCAN in the perfect crystal": "4 As at 2.31 Å, 0.0 μB", "binding_eV": {"r²SCAN": -0.12, "HSE06": -0.11}}}, "charge_levels": {"about": "Transitions between the charges that count, in eV above the perfect crystal's valence edge, so with no shallow, hydrogen-like ones. HSE06 has only the charges that r²SCAN makes stable in or near its gap, at the core or in the crystal. The core's are given only within the window in which the clean core stays neutral, as judged by the clean array's bands and by opening a bond to trap two carriers.", "r²SCAN": {"crystal's_gap": 1.81, "in_the_perfect_crystal": "none found", "window": [0.69, 1.4], "at_the_core": {"+1/−1": 1.3}, "binding_eV_with_the_Fermi_level_at_the_window's_ends": [1.11, -0.12]}, "HSE06": {"crystal's_gap": 2.09, "in_the_perfect_crystal": "none found", "window": [0.86, 1.83], "at_the_core": {"+1/−1": 1.48}, "binding_eV_with_the_Fermi_level_at_the_window's_ends": [1.13, -0.11]}}, "by_place": {"about": "r²SCAN's binding at each unlike place that it relaxed, with the charge −1 there and in the perfect crystal. It leaves out 4 where the defect didn't hold that charge or the other dislocation changed, which may be lower.", "columns": ["x from the core's middle (Å)", "y", "the clean site's volume (% over the crystal's)", "nearest atoms", "binding (eV)"], "rows": [[-9.8, -9.5, 0.1, "4 As at 2.30–2.32 Å", -0.02, "between the dislocations"], [-1.0, 3.7, -2.2, "4 As at 2.24–2.30 Å", -0.12], [2.4, 3.7, -2.9, "4 As at 2.25–2.34 Å", -0.14], [-1.0, 3.8, -4.9, "4 As at 2.26–2.30 Å", -0.21], [1.9, -2.9, 4.5, "4 As at 2.32–2.41 Å", -0.23], [0.1, 0.6, 1.9, "3 As + 1 Al at 2.24–2.42 Å", -0.46]]}, "structures_in_r²SCAN": {"about": "Of the main states. Atoms are given in Å from the guest, with z along the line, and at the core y normal to {111}. The crystal's nearest neighbours are 2.46 Å apart. A Löwdin charge depends on its basis, and suits only a comparison of the two places.", "clean_core": {"period_ang": 8.03, "in_8.03_ang_of_line": {"rings_of_3_4_5_or_7_atoms": {"5": 3}, "atoms_without_their_four_usual_neighbours": {"Al bonded to 1 Al and 3 As": 2}}, "shortest_and_longest_bonds_ang": {"Al–As": [2.41, 2.56], "Al–Al": [2.59, 2.59]}, "least_and_greatest_bond_angle_deg": [87, 128]}, "at_the_core": {"ang_from_the_core's_middle": 0.6, "side": "the extra half-plane's (compressed)", "clean_site's_Voronoi_volume_percent_over_the_crystal's": 1.9, "clean_site's_neighbours": {"Al": 1, "As": 3}, "electron's_potential_energy_at_the_clean_site_over_the_far_atoms'_eV": 0.93, "nearest_atoms": "3 As at 2.19–2.21 Å", "ang_off_its_site": 0.74, "host_atoms_that_moved_over_0.3_bonds": 1, "Lowdin_charge_e": 1.35, "moment_added_to_the_cell_muB": 0.0, "charge_correction_eV": 0.08, "atoms": ["Be 0.00 0.00 0.00", "As 0.02 2.19 0.08", "As 1.89 -1.04 -0.45", "As -1.90 -1.02 0.49", "Al -3.14 -0.24 -1.57", "Al 3.18 -0.23 1.53", "Al -1.11 3.06 -1.90", "Al 2.28 3.07 -0.13", "Al -1.15 3.08 2.04", "Al -1.80 -3.47 0.76", "Al 1.77 -3.50 -0.78", "Al 3.23 -0.25 -2.35", "Al -3.23 -0.24 2.40", "Al -0.02 -0.02 4.06", "As -1.96 -1.04 -3.58", "As 2.05 -1.10 3.57", "As -3.39 2.20 -1.74"]}, "in_the_perfect_crystal": {"nearest_atoms": "4 As at 2.31 Å", "ang_off_its_site": 0.0, "host_atoms_that_moved_over_0.3_bonds": 0, "Lowdin_charge_e": 1.38, "moment_added_to_the_cell_muB": 0.0, "charge_correction_eV": 0.07, "atoms": ["Be 0.00 0.00 0.00", "As 0.00 2.31 0.00", "As -2.17 -0.77 0.00", "As 1.09 -0.77 -1.88", "As 1.09 -0.77 1.89", "Al -1.13 3.24 -1.96", "Al -3.43 -0.01 -1.96", "Al 1.15 -3.21 -1.99", "Al -2.30 -3.21 0.00", "Al -1.13 3.24 1.96", "Al -3.43 -0.01 1.96", "Al 1.15 -3.21 2.00", "Al 2.26 3.24 0.00", "Al 3.41 -0.01 -1.99", "Al 3.41 -0.01 2.00", "Al 0.02 -0.01 -3.96", "Al 0.02 -0.02 3.96"]}}, "run_times": ["r²SCAN relaxation of the host alone in the dipole's cell, with a search for lower electronic states, in our DFT code (576 atoms): 28 s on one H100.", "a search of a defect's sites and shapes, with the learned potential PET-MAD, 2 runs (576 atoms): 175 to 213 s each on 16 vCPUs (AMD EPYC).", "r²SCAN relaxation of the defect in the dipole's cell, with a search for lower electronic states, in our DFT code, 26 runs (576 atoms): 28 to 174 s each on one H100.", "relaxations with a learned potential, and not DFT, 8 runs (576 atoms): 3 to 8 s each on one shared H100.", "r²SCAN relaxation of the host after the guest has left, in the dipole's cell, with a search for lower electronic states, in our DFT code, 2 runs (576 atoms): 45 to 49 s each on one H100.", "HSE06 single point of the defect in the dipole's cell, with a search for lower electronic states, in our DFT code, 4 runs (576 atoms): 50 to 62 s each on one H100.", "HSE06 single point of the host alone in the dipole's cell, with a search for lower electronic states, in our DFT code (576 atoms): 48 s on one H100.", "r²SCAN relaxation of carriers that the clean core traps, in the dipole's cell, with a search for lower electronic states, in our DFT code, 2 runs (576 atoms): 27 to 141 s each on one H100.", "HSE06 single point of carriers that the clean core traps, in the dipole's cell, with a search for lower electronic states, in our DFT code (576 atoms): 49 s on one H100.", "dielectric-dependent r²SCAN hybrid single point of the defect in the dipole's cell, with a search for lower electronic states, in our DFT code (576 atoms): 78 s on one H100.", "dielectric-dependent r²SCAN hybrid single point of the host alone in the dipole's cell, with a search for lower electronic states, in our DFT code (576 atoms): 67 s on one H100.", "r²SCAN relaxation of the host alone in the perfect supercell, with a search for lower electronic states, in our DFT code (576 atoms): 24 s on one H100.", "r²SCAN relaxation of the defect in the perfect supercell, with a search for lower electronic states, in our DFT code, 4 runs (576 atoms): 31 to 56 s each on one H100.", "HSE06 single point of the defect in the perfect supercell, with a search for lower electronic states, in our DFT code (576 atoms): 53 s on one H100.", "HSE06 single point of the host alone in the perfect supercell, with a search for lower electronic states, in our DFT code (576 atoms): 50 s on one H100.", "dielectric-dependent r²SCAN hybrid single point of the defect in the perfect supercell, with a search for lower electronic states, in our DFT code (576 atoms): 71 s on one H100.", "dielectric-dependent r²SCAN hybrid single point of the host alone in the perfect supercell, with a search for lower electronic states, in our DFT code (576 atoms): 72 s on one H100."]}